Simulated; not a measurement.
{"formula": "NaPbMnBr5", "space_group": "C2/c", "property": "electric field gradients and quadrupole couplings", "method": {"name": "r²SCAN+U+rVV10 (U = 1.7 eV on Mn)", "program": "dft", "known_error": "In our tests on 74 crystals, none a known magnet or with a U, 83 quadrupole couplings lay typically 10% from the measured ones, but small ones can be far off, and in four salts with nearly degenerate d orbitals Fe's Mössbauer splittings were mostly 1.6 to 3 times too large."}, "notes": ["The gradients are for atoms at rest. Vzz is the tensor's principal value of largest size. A coupling is the size of eQVzz/h, for the isotope's tabulated quadrupole moment Q (Stone, IAEA, INDC(NDS)-0833, 2021). A site's number counts its element's sites in the structure's order.", "Spin–orbit coupling is left out, which can move the gradients at and beside Pb. In our tests it moved some heavy elements' by next to nothing, and Bi's in Bi₂Se₃ by over half.", "We haven't compared a gradient at Pb with measurement, so the known error doesn't cover it.", "The gradients are those of the magnetic state, whose order, uneven filling of the orbitals or slight distortion can give a site a gradient or an asymmetry that the structure's symmetry forbids. Where it makes a site's atoms differ, the largest is given. An NQR line leaves out the hyperfine field of that order, which would split it.", "The remaining notes are on the crystal's structure and ground state.", "In our tests on five chlorides and bromides, the gap in r²SCAN with a U was up to 1.5 eV too narrow.", "With spin–orbit coupling a gap in r²SCAN+U+rVV10 is usually too narrow, so it needn't be nearer the real one than the gap without.", "r²SCAN+U+rVV10 can choose the wrong magnetic order, or give one to a crystal that really has none."], "caution": "Some of these results are doubtful; see the notes after them.", "structure": {"cell": {"a": 9.419, "b": 12.202, "c": 10.341, "beta": 114.31}, "sites": [["Na", "4e", 0, 0.3565, 0.25], ["Pb", "4a", 0, 0, 0], ["Mn", "4e", 0, 0.678, 0.25], ["Br", "4e", 0, 0.1171, 0.25], ["Br", "8f", 0.1562, 0.2047, 0.6581], ["Br", "8f", 0.1617, 0.4504, 0.9468]], "relaxed_in": "r²SCAN+U+rVV10 (U = 1.7 eV on Mn)", "starting_structure": "a calculated one from the Alexandria database"}, "values": {"sites": {"Na": {"Vzz_1e21_V_per_m2": 0.84, "asymmetry": 0.6, "isotope": "23Na", "quadrupole_coupling_size_MHz": 2.1, "highest_NQR_line_MHz": 1.11}, "Pb": {"Vzz_1e21_V_per_m2": -12.4, "asymmetry": 0.84}, "Mn": {"Vzz_1e21_V_per_m2": 1.09, "asymmetry": 0.41, "isotope": "55Mn", "quadrupole_coupling_size_MHz": 8.69, "highest_NQR_line_MHz": 2.53}, "Br1": {"Vzz_1e21_V_per_m2": -16.2, "asymmetry": 0.75, "Vzz_axis": "at 90° to its shortest bond (to Na)", "isotope": "79Br", "quadrupole_coupling_size_MHz": 121, "highest_NQR_line_MHz": 65.9}, "Br2": {"Vzz_1e21_V_per_m2": 14.2, "asymmetry": 0.95, "Vzz_axis": "at 15° to its shortest bond (to Mn)", "isotope": "79Br", "quadrupole_coupling_size_MHz": 106, "highest_NQR_line_MHz": 60.5}, "Br3": {"Vzz_1e21_V_per_m2": 12.6, "asymmetry": 0.51, "Vzz_axis": "at 21° to its shortest bond (to Mn)", "isotope": "79Br", "quadrupole_coupling_size_MHz": 94.1, "highest_NQR_line_MHz": 49.0}}}, "ground_state": {"method": "r²SCAN+U+rVV10", "program": "dft", "energy_above_hull_meV_per_atom": 93, "magnetic_order": "antiferromagnetic"}, "notes_on_the_results": {"notes": ["By Löwdin's projections, Br1's p orbital along the axis of Vzz holds 1.94 electrons, and the two across it 1.78 each on average; Br2's p orbital along the axis of Vzz holds 1.78 electrons, and the two across it 1.89 each on average; Br3's p orbital along the axis of Vzz holds 1.77 electrons, and the two across it 1.90 each on average. These counts move charge from anions to cations, so they compare only between sites with like neighbours, and to about 0.03 electron. In our tests an imbalance of under 0.2 electron followed the gradient poorly.", "Where the asymmetry is near 1, Vzz's sign and axis say little."]}, "run_times": {"this_property": ["r²SCAN+U+rVV10 single point with electric field gradients (16 atoms, 84 k-points, spin-polarised): 2.0 min on 16 vCPUs (Intel Xeon).", "r²SCAN+U+rVV10 single point (16 atoms, 84 k-points, spin-polarised): 2.4 min on 16 vCPUs (Intel Xeon).", "Together these used 70 vCPU-minutes."]}}